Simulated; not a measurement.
{"formula": "WMo3", "space_group": "R-3m", "property": "phonon-limited electrical resistivity", "method": {"name": "Harmonic phonons and their coupling to the electrons by linear response in PBEsol, with spin–orbit coupling, and then the Boltzmann equation, whose result our own script scales to the converged plasma energy", "program": "dft", "known_error": "In our tests on 16 heavy metals it gave 0.6 to 1.3 times the measured resistivities, and typically 0.85 times."}, "notes": ["W and Mo are ordered here on sites with like surroundings, over which a real sample may mix them at random. The resistivity is the ordered model's. Scattering by disorder is left out, and can far outweigh the phonons', so the disordered alloy's may be many times higher.", "The mesh of phonons stands for a supercell 11 Å wide. The electrons' smearing of 0.4 eV, with which the phonons were calculated, can hide a weak charge-density wave. For the sums over the Fermi surface, the phonons and their coupling were interpolated onto a much denser mesh.", "The resistivity that is given without an axis is the inverse of the conductivity's mean over directions, the mean free path is a mean too, and the plasma energy a root mean square.", "In our tests on 19 superconductors, which were without spin–orbit coupling, λ in PBEsol missed the value inferred from experiment by a factor of 1.4 on average.", "It's in PBEsol since we don't run r²SCAN's linear response with spin–orbit coupling."], "caution": "Some of these results are doubtful; see the notes after them.", "structure": {"cell": {"a": 8.925, "c": 2.734}, "sites": [["W", "3a", 0, 0, 0], ["Mo", "9e", 0.5, 0, 0]], "relaxed_in": "r²SCAN", "starting_structure": "a calculated one from the Alexandria database"}, "values": {"resistivity_300K_microohm_cm": 5.7, "resistivity_by_axis_300K_microohm_cm": {"a": 5.7, "c": 5.6}, "resistivity_rise_300K_percent_per_K": 0.38, "resistivity_77K_microohm_cm": 0.63, "resistivity_of_8nm_wire_along_best_of_three_axes_300K_microohm_cm": 11, "current_weighted_mean_free_path_300K_nm": 14, "drude_lifetime_300K_fs": 13, "electronic_thermal_conductivity_by_wiedemann_franz_300K_W_per_m_K": 130, "plasma_energy_eV": 8.1, "plasma_energy_by_axis_eV": {"a": 8.1, "c": 8.2}, "root_mean_square_fermi_speed_1e6_m_per_s": 0.85, "states_of_both_spins_at_fermi_level_per_eV_per_atom": 0.54, "electron_phonon_coupling_lambda": 0.38, "transport_electron_phonon_coupling": 0.35, "phonon_energy_below_which_half_of_the_transport_coupling_lies_meV": 23, "phonon_energy_below_which_half_of_the_resistivity_at_77K_lies_meV": 22}, "ground_state": {"method": "r²SCAN", "program": "dft", "energy_above_hull_meV_per_atom": 4, "magnetic_order": "none"}, "notes_on_the_results": {"notes": ["The values aren't for the structure given, but for the one to which it relaxes again in PBEsol without spin–orbit coupling, where its volume is 1.9% smaller.", "In μΩ cm, the resistivity is 1207 times the transport coupling, λ_tr, over the square of the plasma energy in eV, times 0.93 for how fully 300 K excites the phonons, and times 0.95 for the rest: the current favours the states that scatter least, and the bands change within kT of the Fermi level. The rise with temperature and the value at 77 K are by Ziman's formula, which at 77 K lay 10 to 80% above the full Boltzmann equation in our tests.", "The wire is a square one along c, the best of three directions at right angles, whose walls scatter every electron diffusely. Wires in other directions may differ: in our two tests on cubic metals, they gave up to 7% more in NiAl, and about twice as much in ReO₃.", "The mean free path isn't scaled to the converged plasma energy, and its convergence with the mesh for the Fermi surface wasn't checked. With an eighth of the points on the mesh for the Fermi surface, the resistivity comes out within 1%, and the wire's differs by under 1%. The full mesh's density of states is within 3% of the converged one. The phonons' own mesh wasn't refined. At q = (0, 1, 0.5) and q = (0.5, 0, 0.5) in the reciprocal axes of the cell that is given, where a distortion would double the primitive cell, the phonons are merely interpolated, so an instability there could be missed."]}, "run_times": {"this_property": ["PBEsol single point (4 atoms, 160 k-points): 5 s on 4 vCPUs (Intel Xeon).", "PBEsol relaxation (4 atoms, 686 k-points, 5 steps): 9 s on 4 vCPUs (Intel Xeon).", "PBEsol relaxation (4 atoms, 3,456 k-points, 5 steps): 10 s on 16 vCPUs (AMD EPYC).", "PBEsol+SOC DFPT electron–phonon coupling with its ground state, Boltzmann resistivity and Eliashberg equations (4 atoms, 540 k-points, 20-point q-mesh, 10,240-point fine k- and q-mesh): 55 min on 60 vCPUs (Intel Xeon).", "Together these used 55 vCPU-hours."]}}